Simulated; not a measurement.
{"series": "dissociative adsorption, as the crystal changes (reaction: BH₃(g) → BH₂* + H*; face: (111)-2×2 with adatoms; cover of the other sites: none; site: an adatom and the nearest rest atom)", "what_changes": "the crystal", "about": "These values are gathered from the members' own records, and the series may have further members that aren't given here. A pair of members is compared in the methods that have both. The methods disagree on it if two put it in opposite orders, each by more than any stated margin, and it's otherwise too close to tell if one is within that margin. Signs are counted likewise. A percentage is null where the mean size is within the margin. Agreement between methods doesn't show that they're right.", "quantities": [{"quantity": "the barrier from the lowest earlier minimum on the surface to the saddle, in eV", "methods_and_checks": ["Plane-wave PAW DFT on slabs in the DFT code, with no zero-point terms. A learned potential proposed the structures, r²SCAN+rVV10 converged them, and any other method is a single point on those. This sort of step missed our check against measurements. Against 3 measured activation energies of hydrides' and HCl's sticking on Si(001) and Ge(001), with zero-point terms added and the lowest of our mechanisms for each, r²SCAN+rVV10 was off by 0.33 eV on average (98% of their mean size), and too low in each. On the same structures the error was 0.26 eV (77%) in HSE06-D3(BJ), 0.21 eV (62%) in rev-vdW-DF2, 0.19 eV (57%) in RPBE. An apparent activation energy of sticking is only a rough measure of the saddle's energy from the gas. RPBE has no dispersion term, so can put a state that dispersion binds, as it does a large adsorbed molecule, far too high. The methods' agreement is therefore also counted without it."], "members": [{"member": "Ge, at an adatom and the nearest rest atom (bare Ge and bare Ge)", "note": "Its own record lists a doubt. In its lowest product a fragment is also bonded to a further atom of the surface, and other members may have missed such a form. Its reaction energy is for the product in which BH₂ goes to the Ge adatom and H to the Ge rest atom, and its other values are for a path on which BH₂ goes to the Ge rest atom and H to the Ge adatom.", "r²SCAN+rVV10": 1.04, "HSE06-D3(BJ)": 0.99, "rev-vdW-DF2": 1.1, "RPBE": 1.15}, {"member": "Si, at an adatom and the nearest rest atom (bare Si and bare Si)", "note": "In its lowest product a fragment is also bonded to a further atom of the surface, and other members may have missed such a form. Its reaction energy is for the product in which BH₂ goes to the Si adatom and H to the Si rest atom, and its other values are for a path on which BH₂ goes to the Si rest atom and H to the Si adatom.", "r²SCAN+rVV10": 0.68, "HSE06-D3(BJ)": 0.56, "rev-vdW-DF2": 0.66, "RPBE": 0.71}], "agreement": {"margin": 0.03, "all methods but RPBE": {"on_each_member's_sign": {"agree": 2, "disagree": 0}, "on_each_pair's_order": {"agree": 1, "disagree": 0}}, "all methods": {"on_each_member's_sign": {"agree": 2, "disagree": 0}, "on_each_pair's_order": {"agree": 1, "disagree": 0}}, "HSE06-D3(BJ) against r²SCAN+rVV10": {"on_each_member's_sign": {"agree": 2, "disagree": 0}, "on_each_pair's_order": {"agree": 1, "disagree": 0}, "mean_difference": -0.085, "mean_absolute_difference_as_percent_of_the_mean_size": 9.9, "mean_absolute_difference_in_changes_between_members_as_percent_of_their_mean_size": 19.4}, "rev-vdW-DF2 against r²SCAN+rVV10": {"on_each_member's_sign": {"agree": 2, "disagree": 0}, "on_each_pair's_order": {"agree": 1, "disagree": 0}, "mean_difference": 0.02, "mean_absolute_difference_as_percent_of_the_mean_size": 4.7, "mean_absolute_difference_in_changes_between_members_as_percent_of_their_mean_size": 22.2}, "RPBE against r²SCAN+rVV10": {"on_each_member's_sign": {"agree": 2, "disagree": 0}, "on_each_pair's_order": {"agree": 1, "disagree": 0}, "mean_difference": 0.07, "mean_absolute_difference_as_percent_of_the_mean_size": 8.1, "mean_absolute_difference_in_changes_between_members_as_percent_of_their_mean_size": 22.2}}}, {"quantity": "the largest rise on the whole way from the reactants to the products, any desorption included, in eV", "methods_and_checks": ["Plane-wave PAW DFT on slabs in the DFT code, with no zero-point terms. A learned potential proposed the structures, r²SCAN+rVV10 converged them, and any other method is a single point on those. This sort of step missed our check against measurements. Against 3 measured activation energies of hydrides' and HCl's sticking on Si(001) and Ge(001), with zero-point terms added and the lowest of our mechanisms for each, r²SCAN+rVV10 was off by 0.33 eV on average (98% of their mean size), and too low in each. On the same structures the error was 0.26 eV (77%) in HSE06-D3(BJ), 0.21 eV (62%) in rev-vdW-DF2, 0.19 eV (57%) in RPBE. An apparent activation energy of sticking is only a rough measure of the saddle's energy from the gas. RPBE has no dispersion term, so can put a state that dispersion binds, as it does a large adsorbed molecule, far too high. The methods' agreement is therefore also counted without it."], "members": [{"member": "Ge, at an adatom and the nearest rest atom (bare Ge and bare Ge)", "note": "Its own record lists a doubt. In its lowest product a fragment is also bonded to a further atom of the surface, and other members may have missed such a form. Its reaction energy is for the product in which BH₂ goes to the Ge adatom and H to the Ge rest atom, and its other values are for a path on which BH₂ goes to the Ge rest atom and H to the Ge adatom.", "r²SCAN+rVV10": 1.04, "HSE06-D3(BJ)": 0.99, "rev-vdW-DF2": 1.1, "RPBE": 1.15}, {"member": "Si, at an adatom and the nearest rest atom (bare Si and bare Si)", "note": "In its lowest product a fragment is also bonded to a further atom of the surface, and other members may have missed such a form. Its reaction energy is for the product in which BH₂ goes to the Si adatom and H to the Si rest atom, and its other values are for a path on which BH₂ goes to the Si rest atom and H to the Si adatom.", "r²SCAN+rVV10": 0.68, "HSE06-D3(BJ)": 0.56, "rev-vdW-DF2": 0.66, "RPBE": 0.71}], "agreement": {"margin": 0.03, "all methods but RPBE": {"on_each_member's_sign": {"agree": 2, "disagree": 0}, "on_each_pair's_order": {"agree": 1, "disagree": 0}}, "all methods": {"on_each_member's_sign": {"agree": 2, "disagree": 0}, "on_each_pair's_order": {"agree": 1, "disagree": 0}}, "HSE06-D3(BJ) against r²SCAN+rVV10": {"on_each_member's_sign": {"agree": 2, "disagree": 0}, "on_each_pair's_order": {"agree": 1, "disagree": 0}, "mean_difference": -0.085, "mean_absolute_difference_as_percent_of_the_mean_size": 9.9, "mean_absolute_difference_in_changes_between_members_as_percent_of_their_mean_size": 19.4}, "rev-vdW-DF2 against r²SCAN+rVV10": {"on_each_member's_sign": {"agree": 2, "disagree": 0}, "on_each_pair's_order": {"agree": 1, "disagree": 0}, "mean_difference": 0.02, "mean_absolute_difference_as_percent_of_the_mean_size": 4.7, "mean_absolute_difference_in_changes_between_members_as_percent_of_their_mean_size": 22.2}, "RPBE against r²SCAN+rVV10": {"on_each_member's_sign": {"agree": 2, "disagree": 0}, "on_each_pair's_order": {"agree": 1, "disagree": 0}, "mean_difference": 0.07, "mean_absolute_difference_as_percent_of_the_mean_size": 8.1, "mean_absolute_difference_in_changes_between_members_as_percent_of_their_mean_size": 22.2}}}, {"quantity": "the saddle's energy from the gas, in eV", "methods_and_checks": ["Plane-wave PAW DFT on slabs in the DFT code, with no zero-point terms. A learned potential proposed the structures, r²SCAN+rVV10 converged them, and any other method is a single point on those. This sort of step missed our check against measurements. Against 3 measured activation energies of hydrides' and HCl's sticking on Si(001) and Ge(001), with zero-point terms added and the lowest of our mechanisms for each, r²SCAN+rVV10 was off by 0.33 eV on average (98% of their mean size), and too low in each. On the same structures the error was 0.26 eV (77%) in HSE06-D3(BJ), 0.21 eV (62%) in rev-vdW-DF2, 0.19 eV (57%) in RPBE. An apparent activation energy of sticking is only a rough measure of the saddle's energy from the gas. RPBE has no dispersion term, so can put a state that dispersion binds, as it does a large adsorbed molecule, far too high. The methods' agreement is therefore also counted without it."], "members": [{"member": "Ge, at an adatom and the nearest rest atom (bare Ge and bare Ge)", "note": "Its own record lists a doubt. In its lowest product a fragment is also bonded to a further atom of the surface, and other members may have missed such a form. Its reaction energy is for the product in which BH₂ goes to the Ge adatom and H to the Ge rest atom, and its other values are for a path on which BH₂ goes to the Ge rest atom and H to the Ge adatom.", "r²SCAN+rVV10": -0.22, "HSE06-D3(BJ)": -0.31, "rev-vdW-DF2": -0.02, "RPBE": 0.29}, {"member": "Si, at an adatom and the nearest rest atom (bare Si and bare Si)", "note": "In its lowest product a fragment is also bonded to a further atom of the surface, and other members may have missed such a form. Its reaction energy is for the product in which BH₂ goes to the Si adatom and H to the Si rest atom, and its other values are for a path on which BH₂ goes to the Si rest atom and H to the Si adatom.", "r²SCAN+rVV10": -0.93, "HSE06-D3(BJ)": -1.06, "rev-vdW-DF2": -0.86, "RPBE": -0.5}], "agreement": {"margin": 0.03, "all methods but RPBE": {"on_each_member's_sign": {"agree": 1, "disagree": 0, "too_close_to_tell": 1}, "on_each_pair's_order": {"agree": 1, "disagree": 0}}, "all methods": {"on_each_member's_sign": {"agree": 1, "disagree": 1}, "on_each_pair's_order": {"agree": 1, "disagree": 0}}, "HSE06-D3(BJ) against r²SCAN+rVV10": {"on_each_member's_sign": {"agree": 2, "disagree": 0}, "on_each_pair's_order": {"agree": 1, "disagree": 0}, "mean_difference": -0.11, "mean_absolute_difference_as_percent_of_the_mean_size": 19.1, "mean_absolute_difference_in_changes_between_members_as_percent_of_their_mean_size": 5.6}, "rev-vdW-DF2 against r²SCAN+rVV10": {"on_each_member's_sign": {"agree": 1, "disagree": 0, "too_close_to_tell": 1}, "on_each_pair's_order": {"agree": 1, "disagree": 0}, "mean_difference": 0.135, "mean_absolute_difference_as_percent_of_the_mean_size": 23.5, "mean_absolute_difference_in_changes_between_members_as_percent_of_their_mean_size": 18.3}, "RPBE against r²SCAN+rVV10": {"on_each_member's_sign": {"agree": 1, "disagree": 1}, "on_each_pair's_order": {"agree": 1, "disagree": 0}, "mean_difference": 0.47, "mean_absolute_difference_as_percent_of_the_mean_size": 81.7, "mean_absolute_difference_in_changes_between_members_as_percent_of_their_mean_size": 11.3}}}, {"quantity": "the adsorption energy, in eV", "methods_and_checks": ["Plane-wave PAW DFT on slabs in the DFT code, with no zero-point terms. A learned potential proposed the structures, r²SCAN+rVV10 converged them, and any other method is a single point on those. This sort of step missed our check against measurements. Against 3 measured activation energies of hydrides' and HCl's sticking on Si(001) and Ge(001), with zero-point terms added and the lowest of our mechanisms for each, r²SCAN+rVV10 was off by 0.33 eV on average (98% of their mean size), and too low in each. On the same structures the error was 0.26 eV (77%) in HSE06-D3(BJ), 0.21 eV (62%) in rev-vdW-DF2, 0.19 eV (57%) in RPBE. An apparent activation energy of sticking is only a rough measure of the saddle's energy from the gas. RPBE has no dispersion term, so can put a state that dispersion binds, as it does a large adsorbed molecule, far too high. The methods' agreement is therefore also counted without it."], "members": [{"member": "Ge, at an adatom and the nearest rest atom (bare Ge and bare Ge)", "note": "Its own record lists a doubt. In its lowest product a fragment is also bonded to a further atom of the surface, and other members may have missed such a form. Its reaction energy is for the product in which BH₂ goes to the Ge adatom and H to the Ge rest atom, and its other values are for a path on which BH₂ goes to the Ge rest atom and H to the Ge adatom.", "r²SCAN+rVV10": -1.26, "HSE06-D3(BJ)": -1.29, "rev-vdW-DF2": -1.12, "RPBE": -0.86}, {"member": "Si, at an adatom and the nearest rest atom (bare Si and bare Si)", "note": "In its lowest product a fragment is also bonded to a further atom of the surface, and other members may have missed such a form. Its reaction energy is for the product in which BH₂ goes to the Si adatom and H to the Si rest atom, and its other values are for a path on which BH₂ goes to the Si rest atom and H to the Si adatom.", "r²SCAN+rVV10": -1.61, "HSE06-D3(BJ)": -1.61, "rev-vdW-DF2": -1.52, "RPBE": -1.21}], "agreement": {"margin": 0.03, "all methods but RPBE": {"on_each_member's_sign": {"agree": 2, "disagree": 0}, "on_each_pair's_order": {"agree": 1, "disagree": 0}}, "all methods": {"on_each_member's_sign": {"agree": 2, "disagree": 0}, "on_each_pair's_order": {"agree": 1, "disagree": 0}}, "HSE06-D3(BJ) against r²SCAN+rVV10": {"on_each_member's_sign": {"agree": 2, "disagree": 0}, "on_each_pair's_order": {"agree": 1, "disagree": 0}, "mean_difference": -0.015, "mean_absolute_difference_as_percent_of_the_mean_size": 1.0, "mean_absolute_difference_in_changes_between_members_as_percent_of_their_mean_size": 8.6}, "rev-vdW-DF2 against r²SCAN+rVV10": {"on_each_member's_sign": {"agree": 2, "disagree": 0}, "on_each_pair's_order": {"agree": 1, "disagree": 0}, "mean_difference": 0.115, "mean_absolute_difference_as_percent_of_the_mean_size": 8.0, "mean_absolute_difference_in_changes_between_members_as_percent_of_their_mean_size": 14.3}, "RPBE against r²SCAN+rVV10": {"on_each_member's_sign": {"agree": 2, "disagree": 0}, "on_each_pair's_order": {"agree": 1, "disagree": 0}, "mean_difference": 0.4, "mean_absolute_difference_as_percent_of_the_mean_size": 27.9, "mean_absolute_difference_in_changes_between_members_as_percent_of_their_mean_size": 0.0}}}, {"quantity": "the reaction energy, in eV", "methods_and_checks": ["Plane-wave PAW DFT on slabs in the DFT code, with no zero-point terms. A learned potential proposed the structures, r²SCAN+rVV10 converged them, and any other method is a single point on those. This sort of step missed our check against measurements. Against 3 measured activation energies of hydrides' and HCl's sticking on Si(001) and Ge(001), with zero-point terms added and the lowest of our mechanisms for each, r²SCAN+rVV10 was off by 0.33 eV on average (98% of their mean size), and too low in each. On the same structures the error was 0.26 eV (77%) in HSE06-D3(BJ), 0.21 eV (62%) in rev-vdW-DF2, 0.19 eV (57%) in RPBE. An apparent activation energy of sticking is only a rough measure of the saddle's energy from the gas. RPBE has no dispersion term, so can put a state that dispersion binds, as it does a large adsorbed molecule, far too high. The methods' agreement is therefore also counted without it."], "members": [{"member": "Ge, at an adatom and the nearest rest atom (bare Ge and bare Ge)", "note": "Its own record lists a doubt. In its lowest product a fragment is also bonded to a further atom of the surface, and other members may have missed such a form. Its reaction energy is for the product in which BH₂ goes to the Ge adatom and H to the Ge rest atom, and its other values are for a path on which BH₂ goes to the Ge rest atom and H to the Ge adatom.", "r²SCAN+rVV10": -1.81, "HSE06-D3(BJ)": -1.89, "rev-vdW-DF2": -1.38, "RPBE": -1.09}, {"member": "Si, at an adatom and the nearest rest atom (bare Si and bare Si)", "note": "In its lowest product a fragment is also bonded to a further atom of the surface, and other members may have missed such a form. Its reaction energy is for the product in which BH₂ goes to the Si adatom and H to the Si rest atom, and its other values are for a path on which BH₂ goes to the Si rest atom and H to the Si adatom.", "r²SCAN+rVV10": -2.73, "HSE06-D3(BJ)": -2.8, "rev-vdW-DF2": -2.49, "RPBE": -2.18}], "agreement": {"margin": 0.03, "all methods but RPBE": {"on_each_member's_sign": {"agree": 2, "disagree": 0}, "on_each_pair's_order": {"agree": 1, "disagree": 0}}, "all methods": {"on_each_member's_sign": {"agree": 2, "disagree": 0}, "on_each_pair's_order": {"agree": 1, "disagree": 0}}, "HSE06-D3(BJ) against r²SCAN+rVV10": {"on_each_member's_sign": {"agree": 2, "disagree": 0}, "on_each_pair's_order": {"agree": 1, "disagree": 0}, "mean_difference": -0.075, "mean_absolute_difference_as_percent_of_the_mean_size": 3.3, "mean_absolute_difference_in_changes_between_members_as_percent_of_their_mean_size": 1.1}, "rev-vdW-DF2 against r²SCAN+rVV10": {"on_each_member's_sign": {"agree": 2, "disagree": 0}, "on_each_pair's_order": {"agree": 1, "disagree": 0}, "mean_difference": 0.335, "mean_absolute_difference_as_percent_of_the_mean_size": 14.8, "mean_absolute_difference_in_changes_between_members_as_percent_of_their_mean_size": 20.7}, "RPBE against r²SCAN+rVV10": {"on_each_member's_sign": {"agree": 2, "disagree": 0}, "on_each_pair's_order": {"agree": 1, "disagree": 0}, "mean_difference": 0.635, "mean_absolute_difference_as_percent_of_the_mean_size": 28.0, "mean_absolute_difference_in_changes_between_members_as_percent_of_their_mean_size": 18.5}}}]}